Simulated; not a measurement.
{"material": "amorphous Si₀.₇Al₀.₃O₁.₃₅N₀.₃₄ on GaN", "family": "amorphous insulators on GaN and silicon carbide", "design": {"channel": "GaN", "host": "Si", "guest": "Al", "share": 0.3, "nitrogen": 0.2}, "what": "one cell of amorphous Si₀.₇Al₀.₃O₁.₃₅N₀.₃₄", "formula": "Al13N15O59Si31", "method": "Quenched from the melt with the learned potential PET-MAD, which also gave the vibrations, and relaxed with its cell in r²SCAN (our DFT code). The gap with vibrations is from one snapshot, so its difference from the gap at rest is noisy. A gap is at Γ. It passes over one filled level for every 20 anions, and up to as many empty ones that are spread over fewer than ten atoms. The optical permittivity is from r²SCAN in VASP.", "check_against_measurements": {"summary": "Barriers for holes were compared with 18 photoemission values from three groups, mostly of simple oxides on GaN. A change of insulator within one group's values was 0.63 eV off, against 1.03 eV for predicting no change, but among the metal oxides alone it was hardly better than predicting no change. Barriers for electrons failed the same check (1.6 eV off, no better than no change), and oxynitrides, the interface's own dipole and the other properties are unchecked.", "properties": {"barrier for holes": {"bar": "missed, with an error in a change of 0.63 eV, where 0.5 was allowed and predicting no change gives 1.03", "least_change_taken_as_resolved": "0.65 eV"}}, "failed": {"barrier for electrons": "an error in a change of 1.63 eV, against a bar of 0.50 and 1.60 for predicting no change"}}, "known_limit": "Against 12 measured cases on GaN and SiC, ten of this method's conduction edges were within about 0.8 eV, as often high as low. MgO's was about 3 eV too low, and that of an oxide of Al and Ti 1.5 eV too high. So a change in the barrier for electrons between insulators was no better than predicting none.", "caveats": ["By our own rule, a cell is partly crystallised if its cations' strongest Bragg peak is over half a perfect crystal's. Glassy ones have 0.15 to 0.4 of it, and some lie between.", "The hybrid's gaps of these glasses can miss those of real films by about 2 eV either way. Silica's is 9.9 eV against a measured 8.9 (Afanas'ev and Stesmans, 2000), and MgO's barriers on GaN are 2.3 eV for holes and 0.1 for electrons, against a measured 1.2 and 2.8 (Supardan and colleagues, 2019)."], "quench_ps": 13.8, "partly_crystallised": false, "density_g_cm3": 2.407, "optical_permittivity_zz": 2.49, "gap_ev": {"r2scan": 4.296, "hse06": 5.295, "dielectric_dependent_pbe0": 7.478, "dielectric_dependent_pbe0_with_vibrations": 7.394}, "cations": {"Al": {"anions_around": 3.923, "median_bond_angstrom": 1.762}, "Si": {"anions_around": 4.0, "median_bond_angstrom": 1.653}}, "largest_force_left_ev_angstrom": 0.032, "structure_from_learned_potential": {"lattice_angstrom": [[11.879, 0.0, 0.0], [0.0, 11.879, 0.0], [0.0, 0.0, 11.879]], "sites_fractional": [["O", 0.8135, 0.4879, 0.0923], ["Si", 0.9494, 0.4628, 0.1043], ["O", 0.3736, 0.4078, 0.2695], ["O", 0.5504, 0.2952, 0.8984], ["O", 0.2922, 0.7171, 0.2572], ["N", 0.4183, 0.18, 0.092], ["Al", 0.7957, 0.3483, 0.8276], ["Al", 0.6776, 0.9886, 0.2802], ["Si", 0.2931, 0.1055, 0.0592], ["O", 0.2166, 0.2551, 0.291], ["O", 0.9899, 0.2585, 0.701], ["Si", 0.0645, 0.5855, 0.6619], ["Si", 0.775, 0.6189, 0.0674], ["O", 0.8147, 0.218, 0.8867], ["Si", 0.3336, 0.6581, 0.5897], ["Si", 0.4361, 0.264, 0.9682], ["Al", 0.6821, 0.4545, 0.4757], ["Al", 0.7128, 0.0813, 0.6874], ["Al", 0.1714, 0.0125, 0.5134], ["O", 0.7699, 0.9672, 0.1748], ["O", 0.2273, 0.5449, 0.122], ["O", 0.7381, 0.113, 0.3799], ["Si", 0.5113, 0.3987, 0.3204], ["O", 0.3948, 0.8889, 0.3607], ["Al", 0.6225, 0.922, 0.8727], ["O", 0.3793, 0.5405, 0.6241], ["O", 0.4218, 0.599, 0.1165], ["Si", 0.1885, 0.8023, 0.6396], ["Si", 0.4871, 0.1564, 0.2173], ["O", 0.1118, 0.3353, 0.8693], ["N", 0.8203, 0.6344, 0.9276], ["O", 0.1354, 0.0419, 0.3718], ["Si", 0.983, 0.1238, 0.6803], ["O", 0.023, 0.63, 0.796], ["Si", 0.8039, 0.7663, 0.8723], ["Al", 0.9515, 0.7596, 0.7159], ["O", 0.7386, 0.0204, 0.8222], ["O", 0.5414, 0.8369, 0.7843], ["N", 0.3154, 0.9983, 0.9637], ["O", 0.1721, 0.8672, 0.5248], ["Si", 0.9386, 0.5594, 0.887], ["Si", 0.404, 0.0157, 0.414], ["N", 0.533, 0.4407, 0.4537], ["O", 0.9936, 0.5122, 0.2238], ["O", 0.8534, 0.126, 0.6114], ["N", 0.9608, 0.0518, 0.803], ["N", 0.978, 0.8939, 0.2145], ["O", 0.0846, 0.8294, 0.7199], ["O", 0.5095, 0.7066, 0.2832], ["Si", 0.4077, 0.0459, 0.8639], ["Si", 0.6034, 0.9339, 0.4983], ["O", 0.5699, 0.4907, 0.235], ["O", 0.9176, 0.9958, 0.4393], ["O", 0.3216, 0.3491, 0.4771], ["O", 0.9661, 0.4985, 0.4423], ["O", 0.5284, 0.0432, 0.4569], ["N", 0.5631, 0.2646, 0.2845], ["O", 0.7658, 0.5674, 0.4969], ["Si", 0.9287, 0.2459, 0.211], ["Si", 0.8443, 0.0871, 0.8883], ["O", 0.1119, 0.925, 0.955], ["O", 0.1968, 0.1963, 0.032], ["Si", 0.0265, 0.4414, 0.3367], ["N", 0.9017, 0.0153, 0.9984], ["O", 0.6811, 0.3807, 0.7501], ["Al", 0.9127, 0.7654, 0.2517], ["O", 0.7896, 0.2615, 0.2212], ["O", 0.3118, 0.0492, 0.5036], ["N", 0.9575, 0.1089, 0.2122], ["O", 0.2394, 0.0319, 0.1612], ["O", 0.6125, 0.1782, 0.7104], ["O", 0.9016, 0.7054, 0.3808], ["O", 0.7386, 0.3302, 0.4268], ["O", 0.083, 0.0795, 0.6064], ["O", 0.0938, 0.4545, 0.6767], ["Si", 0.5425, 0.6156, 0.1857], ["Si", 0.8103, 0.0516, 0.4934], ["Si", 0.2336, 0.8903, 0.0002], ["Si", 0.4455, 0.8674, 0.6945], ["N", 0.9618, 0.6548, 0.597], ["O", 0.5326, 0.0274, 0.9113], ["Al", 0.003, 0.0048, 0.3187], ["Si", 0.2629, 0.3614, 0.3581], ["O", 0.805, 0.7654, 0.7366], ["Al", 0.4252, 0.4129, 0.5643], ["O", 0.512, 0.8642, 0.5724], ["Al", 0.0918, 0.2846, 0.0015], ["O", 0.9347, 0.8256, 0.8774], ["N", 0.978, 0.3219, 0.0947], ["O", 0.3757, 0.1813, 0.8731], ["Al", 0.3477, 0.4621, 0.1207], ["Si", 0.3916, 0.7533, 0.3428], ["O", 0.1837, 0.6542, 0.6153], ["Si", 0.2862, 0.6683, 0.1289], ["O", 0.6544, 0.8854, 0.3817], ["N", 0.9146, 0.4371, 0.818], ["Si", 0.8988, 0.9941, 0.1426], ["O", 0.9828, 0.3127, 0.3205], ["O", 0.383, 0.1087, 0.3087], ["O", 0.8445, 0.7015, 0.1452], ["O", 0.3774, 0.3798, 0.0078], ["Si", 0.0318, 0.3692, 0.7671], ["O", 0.1618, 0.4519, 0.3575], ["O", 0.6415, 0.6397, 0.0964], ["O", 0.3904, 0.9877, 0.7398], ["Si", 0.9908, 0.9488, 0.9044], ["N", 0.3309, 0.7793, 0.6721], ["Si", 0.8945, 0.6115, 0.4779], ["Al", 0.2284, 0.1124, 0.2828], ["O", 0.4696, 0.3426, 0.6836], ["O", 0.3645, 0.6888, 0.4605], ["O", 0.7111, 0.8313, 0.9426], ["Si", 0.5706, 0.2982, 0.7586], ["O", 0.5677, 0.051, 0.2132], ["N", 0.2632, 0.7659, 0.0361], ["N", 0.712, 0.9847, 0.5714], ["O", 0.0095, 0.5316, 0.0013], ["Si", 0.7059, 0.2448, 0.3277]]}, "structure_after_r2scan": {"lattice_angstrom": [[12.005, -0.017, 0.11], [-0.017, 11.776, 0.031], [0.11, 0.031, 11.596]], "sites_fractional": [["O", 0.8098, 0.487, 0.0998], ["Si", 0.9429, 0.4584, 0.1051], ["O", 0.3771, 0.41, 0.2704], ["O", 0.5712, 0.304, 0.8846], ["O", 0.2903, 0.7116, 0.2669], ["N", 0.4274, 0.1905, 0.0865], ["Al", 0.8119, 0.3312, 0.7682], ["Al", 0.6743, 0.9831, 0.2743], ["Si", 0.3011, 0.1267, 0.045], ["O", 0.2234, 0.2505, 0.2914], ["O", 0.9558, 0.2673, 0.6914], ["Si", 0.0632, 0.5877, 0.6598], ["Si", 0.7735, 0.6182, 0.0702], ["O", 0.8021, 0.215, 0.8603], ["Si", 0.33, 0.6559, 0.6028], ["Si", 0.4564, 0.2765, 0.9603], ["Al", 0.6803, 0.4283, 0.5234], ["Al", 0.708, 0.0681, 0.6862], ["Al", 0.1719, 0.022, 0.5137], ["O", 0.7725, 0.9546, 0.1746], ["O", 0.2354, 0.5533, 0.1117], ["O", 0.7359, 0.1012, 0.3765], ["Si", 0.5154, 0.4008, 0.3276], ["O", 0.3875, 0.8886, 0.3671], ["Al", 0.6204, 0.9166, 0.8809], ["O", 0.3721, 0.5364, 0.6386], ["O", 0.4256, 0.6118, 0.1156], ["Si", 0.1917, 0.8076, 0.6517], ["Si", 0.4934, 0.1594, 0.213], ["O", 0.0983, 0.316, 0.8551], ["N", 0.8178, 0.6342, 0.9269], ["O", 0.1385, 0.0344, 0.3658], ["Si", 0.9723, 0.1263, 0.6721], ["O", 0.0222, 0.6303, 0.7968], ["Si", 0.8077, 0.7717, 0.88], ["Al", 0.955, 0.7632, 0.7179], ["O", 0.7371, 0.0115, 0.8233], ["O", 0.5397, 0.8319, 0.792], ["N", 0.3111, 0.0166, 0.9505], ["O", 0.1795, 0.8776, 0.5362], ["Si", 0.9316, 0.5574, 0.8832], ["Si", 0.4029, 0.0174, 0.4153], ["N", 0.5373, 0.437, 0.4644], ["O", 0.993, 0.5089, 0.2232], ["O", 0.845, 0.1179, 0.6071], ["N", 0.9587, 0.052, 0.7972], ["N", 0.979, 0.8894, 0.2137], ["O", 0.0853, 0.8354, 0.7304], ["O", 0.5069, 0.7092, 0.2911], ["Si", 0.4153, 0.0529, 0.8583], ["Si", 0.5987, 0.9241, 0.4966], ["O", 0.567, 0.4935, 0.2355], ["O", 0.9175, 0.9851, 0.4422], ["O", 0.3171, 0.3518, 0.4806], ["O", 0.9696, 0.4969, 0.4474], ["O", 0.5255, 0.0381, 0.4609], ["N", 0.5653, 0.2643, 0.2888], ["O", 0.77, 0.5438, 0.5225], ["Si", 0.9274, 0.243, 0.2171], ["Si", 0.84, 0.0864, 0.8832], ["O", 0.1098, 0.943, 0.9687], ["O", 0.2078, 0.2233, 0.036], ["Si", 0.0284, 0.4392, 0.3383], ["N", 0.9001, 0.0253, 0.9989], ["O", 0.6903, 0.3647, 0.6893], ["Al", 0.906, 0.7636, 0.2558], ["O", 0.7911, 0.2633, 0.2309], ["O", 0.3091, 0.0644, 0.4998], ["N", 0.9547, 0.1052, 0.2175], ["O", 0.2396, 0.0351, 0.1428], ["O", 0.6053, 0.1637, 0.7033], ["O", 0.8807, 0.6964, 0.3837], ["O", 0.7328, 0.3105, 0.4488], ["O", 0.0787, 0.1008, 0.5959], ["O", 0.0941, 0.4545, 0.6689], ["Si", 0.5421, 0.6209, 0.1895], ["Si", 0.8059, 0.0388, 0.4892], ["Si", 0.2315, 0.9202, 0.025], ["Si", 0.4469, 0.8633, 0.7001], ["N", 0.9636, 0.6595, 0.5954], ["O", 0.5332, 0.0266, 0.9151], ["Al", 0.0051, 0.9987, 0.3197], ["Si", 0.2653, 0.3613, 0.3564], ["O", 0.812, 0.778, 0.7409], ["Al", 0.4201, 0.4139, 0.5666], ["O", 0.5102, 0.8514, 0.5738], ["Al", 0.0877, 0.2858, 0.9989], ["O", 0.9374, 0.8281, 0.8923], ["N", 0.9728, 0.317, 0.0947], ["O", 0.393, 0.193, 0.8669], ["Al", 0.3564, 0.4721, 0.1167], ["Si", 0.3882, 0.7513, 0.3505], ["O", 0.1829, 0.6586, 0.6219], ["Si", 0.2887, 0.6798, 0.1297], ["O", 0.6451, 0.8778, 0.3748], ["N", 0.9079, 0.4401, 0.8048], ["Si", 0.8986, 0.9911, 0.1447], ["O", 0.9859, 0.3084, 0.3263], ["O", 0.3867, 0.1019, 0.2986], ["O", 0.8459, 0.7024, 0.1429], ["O", 0.4033, 0.3948, 0.0016], ["Si", 0.0246, 0.3711, 0.7577], ["O", 0.1627, 0.4496, 0.3525], ["O", 0.643, 0.6455, 0.1003], ["O", 0.4027, 0.9924, 0.7322], ["Si", 0.993, 0.9547, 0.9084], ["N", 0.3295, 0.7786, 0.6857], ["Si", 0.8876, 0.6033, 0.4858], ["Al", 0.2332, 0.1076, 0.2775], ["O", 0.4692, 0.3382, 0.6825], ["O", 0.363, 0.6855, 0.471], ["O", 0.7109, 0.8306, 0.9525], ["Si", 0.5757, 0.2907, 0.7416], ["O", 0.5742, 0.0544, 0.203], ["N", 0.2676, 0.7915, 0.0507], ["N", 0.7088, 0.97, 0.5692], ["O", 0.0038, 0.5218, 0.9953], ["Si", 0.704, 0.2402, 0.3366]]}, "run_times": ["r²SCAN and HSE06 on the channel's crystal in our DFT code (4 atoms): 11 s on 16 vCPUs (Intel Xeon).", "melt, quench and vibrations of the glass with PET-MAD, 6 runs (118 atoms): 1,729 to 2,228 s each on 4 vCPUs (AMD EPYC).", "r²SCAN relaxation of the glass in our DFT code, 6 runs (118 atoms): 76 to 259 s each on 16 vCPUs (AMD EPYC, Intel Xeon).", "levels of the glass in our DFT code, once with HSE06 and twice with dielectric-dependent PBE0, 6 runs (118 atoms): 146 to 494 s each on 16 vCPUs (AMD EPYC, Intel Xeon).", "melt and quench of the insulator on the channel with PET-MAD, 10 runs (302 atoms): 1,035 to 1,381 s each on 16 vCPUs (AMD EPYC, Intel Xeon).", "r²SCAN relaxation of the stack in our DFT code, 10 runs (392 atoms): 375 to 962 s each on 16 vCPUs (AMD EPYC, Intel Xeon)."]}